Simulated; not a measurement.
{"formula": "YScCr2O6", "space_group": "R3", "property": "effective masses", "method": {"name": "r²SCAN+U without spin–orbit coupling or phonons, as the bare bands' conductivity masses, averaged over each edge's carriers at 300 K", "program": "The DFT code and BoltzTraP2 26.3.1"}, "notes": ["A carrier's mass is the harmonic mean over directions.", "The distance to the next band is the least at one k-point, among the states within 0.1 eV of the edge.", "The moments are held in their order, which a real crystal may have lost at 300 K. Another order, even of nearly the same energy, can halve or double a heavy mass.", "These masses can depend strongly on the U, and with the same U two codes differed by a quarter in one of our tests. Real carriers in such a crystal may hop as small polarons, which are left out.", "The remaining notes are on the crystal's structure and ground state.", "In our tests on oxides, the gap in r²SCAN with a U missed measured ones by 0.5 eV on average, and was about as often too wide as too narrow.", "r²SCAN+U can choose the wrong magnetic order, or give one to a crystal that really has none."], "caution": "Some of these results are doubtful; see the notes after them.", "structure": {"cell": {"a": 5.29, "c": 13.541}, "sites": [["Y", "3a", 0, 0, 0], ["Sc", "3a", 0, 0, 0.4866], ["Cr", "3a", 0, 0, 0.2746], ["Cr", "3a", 0, 0, 0.7774], ["O", "9b", 0.0134, 0.3824, 0.5343], ["O", "9b", 0.0201, 0.607, 0.0373]], "relaxed_in": "r²SCAN+U (U = 1 eV on Cr)", "starting_structure": "a calculated one from the Alexandria database"}, "values": {"electron_mass_mₑ": 3.6, "electron_masses_by_direction_mₑ": {"in the ab plane": 3.6, "along c": 3.5}, "electron_density_of_states_mass_mₑ": 9.4, "effective_density_of_conduction_states_at_300_K_per_cm3": 7.2e+20, "distance_to_the_next_conduction_band_of_its_spin_eV": 0.0, "hole_mass_mₑ": 13, "hole_masses_by_direction_mₑ": {"in the ab plane": 9.7, "along c": 41}, "hole_density_of_states_mass_mₑ": 15, "effective_density_of_valence_states_at_300_K_per_cm3": 1.5e+21, "distance_to_the_next_valence_band_of_its_spin_eV": 0.04}, "ground_state": {"method": "r²SCAN+U", "program": "dft", "energy_above_hull_meV_per_atom": 63, "magnetic_order": "antiferromagnetic"}, "notes_on_the_results": {"notes": ["The magnetic cell is twice as large as the crystal's primitive cell. That folds the bands, so the next band can be the same one, brought from another wavevector."], "on_the_method": {"known_error": "We have no test on magnets or on bands as narrow as its electrons' and holes', whose masses depend strongly on the functional and the U, and whose real carriers often hop as small polarons."}}, "run_times": {"this_property": ["r²SCAN+U single point with band energies, 6 runs (20 atoms, 196 k-points, spin-polarised): from 14 s (bands at 1 k-point) to 97 s (bands at 320 k-points) on 16 vCPUs (AMD EPYC), summing to 5.7 min.", "BoltzTraP2, band interpolation and Boltzmann transport (20 atoms, 16 bands, 523 irreducible k-points): 10 s on 4 vCPUs (AMD EPYC).", "Together these used 92 vCPU-minutes."]}}